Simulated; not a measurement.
{"material": "amorphous Si₂Sm₂O₇ on GaN", "family": "amorphous insulators on GaN and silicon carbide", "design": {"channel": "GaN", "host": "Si", "guest": "Sm", "share": 0.5, "nitrogen": 0}, "what": "one periodic stack of amorphous Si₂Sm₂O₇ and GaN(0001), with two interfaces", "formula": "Ga120Sm20H18N120O79Si20", "method": "Quenched from the melt with the learned potential PET-MAD, and partly relaxed in r²SCAN (our DFT code) with the channel's inner planes held. The barriers use this stack's line-up, HSE06 edges for the channel, and dielectric-dependent PBE0 edges for the vibrating glass. The channel is two mirrored halves, whose backs are capped with hydrogen and face each other across a gap.", "check_against_measurements": {"summary": "Barriers for holes were compared with 18 photoemission values from three groups, mostly of simple oxides on GaN. A change of insulator within one group's values was 0.63 eV off, against 1.03 eV for predicting no change, but among the metal oxides alone it was hardly better than predicting no change. Barriers for electrons failed the same check (1.6 eV off, no better than no change), and oxynitrides, the interface's own dipole and the other properties are unchecked.", "properties": {"barrier for holes": {"bar": "missed, with an error in a change of 0.63 eV, where 0.5 was allowed and predicting no change gives 1.03", "least_change_taken_as_resolved": "0.65 eV"}}, "failed": {"barrier for electrons": "an error in a change of 1.63 eV, against a bar of 0.50 and 1.60 for predicting no change"}}, "known_limit": "Against 12 measured cases on GaN and SiC, ten of this method's conduction edges were within about 0.8 eV, as often high as low. MgO's was about 3 eV too low, and that of an oxide of Al and Ti 1.5 eV too high. So a change in the barrier for electrons between insulators was no better than predicting none. Where our DFT code holds a lanthanide's 4f shell in the core, it uses pslibrary's PAW files with an added f projector. That projector was set by agreement with VASP, so a repeat in VASP isn't wholly independent.", "caveats": ["The learned potential treated Sm as Y. DFT has Sm with its 4f shell in the core, so the edges leave out any 4f levels.", "By our own rule, a cell is partly crystallised if its cations' strongest Bragg peak is over half a perfect crystal's. Glassy ones have 0.15 to 0.4 of it, and some lie between.", "The hybrid's gaps of these glasses can miss those of real films by about 2 eV either way. Silica's is 9.9 eV against a measured 8.9 (Afanas'ev and Stesmans, 2000), and MgO's barriers on GaN are 2.3 eV for holes and 0.1 for electrons, against a measured 1.2 and 2.8 (Supardan and colleagues, 2019)."], "against_photoemission": "This very pair wasn't compared. In the check's SiO₂ on GaN, the barrier for holes is within 0.1 eV of the median of 2 series of measurements (whose values span 1.2 eV). This design may miss by another amount.", "quench_ps": 13.8, "partly_crystallised": false, "strongest_bragg_peak_of_the_cations": 0.271, "barriers_ev": {"electrons": 2.453, "holes": 1.414}, "r2scan_gap_at_one_k_point_ev": 2.418, "largest_force_left_ev_angstrom": 0.146, "structure_from_learned_potential": {"lattice_angstrom": [[9.567, 5.524, 0.0], [-9.567, 5.524, 0.0], [0.0, 0.0, 45.608]], "sites_fractional": [["Ga", 0.0011, 0.4984, 0.6163], ["Ga", 0.1591, 0.83, 0.6145], ["Ga", 0.9967, 0.9966, 0.6141], ["Ga", 0.1637, 0.3278, 0.6179], ["Ga", 0.3299, 0.6689, 0.6177], ["Ga", 0.3306, 0.1632, 0.6144], ["Ga", 0.4954, 0.4981, 0.6112], ["Ga", 0.6642, 0.8283, 0.6146], ["Ga", 0.5041, 0.004, 0.6161], ["Ga", 0.6646, 0.335, 0.6154], ["Ga", 0.8322, 0.6655, 0.6084], ["Ga", 0.8307, 0.159, 0.618], ["N", 0.165, 0.6655, 0.6009], ["N", 0.3326, 0.998, 0.6016], ["N", 0.1647, 0.1657, 0.6011], ["N", 0.3255, 0.498, 0.6027], ["N", 0.4991, 0.8325, 0.6024], ["N", 0.4956, 0.33, 0.6005], ["N", 0.6616, 0.6645, 0.5984], ["N", 0.8294, 0.995, 0.6014], ["N", 0.6701, 0.1692, 0.6017], ["N", 0.834, 0.4964, 0.6003], ["N", 0.9984, 0.8352, 0.5989], ["N", 0.9982, 0.3273, 0.6034], ["Ga", 0.1664, 0.6662, 0.5586], ["Ga", 0.3336, 0.9997, 0.5586], ["Ga", 0.1667, 0.1674, 0.5583], ["Ga", 0.3307, 0.4998, 0.5588], ["Ga", 0.4994, 0.833, 0.559], ["Ga", 0.4997, 0.3322, 0.5578], ["Ga", 0.6657, 0.6673, 0.5565], ["Ga", 0.8327, 0.9998, 0.5584], ["Ga", 0.6676, 0.1668, 0.5589], ["Ga", 0.8337, 0.4978, 0.5577], ["Ga", 0.0013, 0.8349, 0.5569], ["Ga", 0.9996, 0.332, 0.5595], ["N", 0.0, 0.5, 0.5442], ["N", 0.1667, 0.8333, 0.5442], ["N", 0.0, 0.0, 0.5442], ["N", 0.1667, 0.3333, 0.5442], ["N", 0.3333, 0.6667, 0.5442], ["N", 0.3333, 0.1667, 0.5442], ["N", 0.5, 0.5, 0.5442], ["N", 0.6667, 0.8333, 0.5442], ["N", 0.5, 0.0, 0.5442], ["N", 0.6667, 0.3333, 0.5442], ["N", 0.8333, 0.6667, 0.5442], ["N", 0.8333, 0.1667, 0.5442], ["Ga", 0.0, 0.5, 0.5013], ["Ga", 0.1667, 0.8333, 0.5013], ["Ga", 0.0, 0.0, 0.5013], ["Ga", 0.1667, 0.3333, 0.5013], ["Ga", 0.3333, 0.6667, 0.5013], ["Ga", 0.3333, 0.1667, 0.5013], ["Ga", 0.5, 0.5, 0.5013], ["Ga", 0.6667, 0.8333, 0.5013], ["Ga", 0.5, 0.0, 0.5013], ["Ga", 0.6667, 0.3333, 0.5013], ["Ga", 0.8333, 0.6667, 0.5013], ["Ga", 0.8333, 0.1667, 0.5013], ["N", 0.1667, 0.6667, 0.4873], ["N", 0.3333, 1.0, 0.4873], ["N", 0.1667, 0.1667, 0.4873], ["N", 0.3333, 0.5, 0.4873], ["N", 0.5, 0.8333, 0.4873], ["N", 0.5, 0.3333, 0.4873], ["N", 0.6667, 0.6667, 0.4873], ["N", 0.8333, 1.0, 0.4873], ["N", 0.6667, 0.1667, 0.4873], ["N", 0.8333, 0.5, 0.4873], ["N", 0.0, 0.8333, 0.4873], ["N", 1.0, 0.3333, 0.4873], ["Ga", 0.1667, 0.6667, 0.4444], ["Ga", 0.3333, 1.0, 0.4444], ["Ga", 0.1667, 0.1667, 0.4444], ["Ga", 0.3333, 0.5, 0.4444], ["Ga", 0.5, 0.8333, 0.4444], ["Ga", 0.5, 0.3333, 0.4444], ["Ga", 0.6667, 0.6667, 0.4444], ["Ga", 0.8333, 1.0, 0.4444], ["Ga", 0.6667, 0.1667, 0.4444], ["Ga", 0.8333, 0.5, 0.4444], ["Ga", 0.0, 0.8333, 0.4444], ["Ga", 1.0, 0.3333, 0.4444], ["N", 0.0, 0.5, 0.4303], ["N", 0.1667, 0.8333, 0.4303], ["N", 0.0, 0.0, 0.4303], ["N", 0.1667, 0.3333, 0.4303], ["N", 0.3333, 0.6667, 0.4303], ["N", 0.3333, 0.1667, 0.4303], ["N", 0.5, 0.5, 0.4303], ["N", 0.6667, 0.8333, 0.4303], ["N", 0.5, 0.0, 0.4303], ["N", 0.6667, 0.3333, 0.4303], ["N", 0.8333, 0.6667, 0.4303], ["N", 0.8333, 0.1667, 0.4303], ["Ga", 0.0, 0.5, 0.3874], ["Ga", 0.1667, 0.8333, 0.3874], ["Ga", 0.0, 0.0, 0.3874], ["Ga", 0.1667, 0.3333, 0.3874], ["Ga", 0.3333, 0.6667, 0.3874], ["Ga", 0.3333, 0.1667, 0.3874], ["Ga", 0.5, 0.5, 0.3874], ["Ga", 0.6667, 0.8333, 0.3874], ["Ga", 0.5, 0.0, 0.3874], ["Ga", 0.6667, 0.3333, 0.3874], ["Ga", 0.8333, 0.6667, 0.3874], ["Ga", 0.8333, 0.1667, 0.3874], ["N", 0.1667, 0.6667, 0.3734], ["N", 0.3333, 1.0, 0.3734], ["N", 0.1667, 0.1667, 0.3734], ["N", 0.3333, 0.5, 0.3734], ["N", 0.5, 0.8333, 0.3734], ["N", 0.5, 0.3333, 0.3734], ["N", 0.6667, 0.6667, 0.3734], ["N", 0.8333, 1.0, 0.3734], ["N", 0.6667, 0.1667, 0.3734], ["N", 0.8333, 0.5, 0.3734], ["N", 0.0, 0.8333, 0.3734], ["N", 1.0, 0.3333, 0.3734], ["H", 0.3333, 1.0, 0.351], ["H", 0.1667, 0.1667, 0.351], ["H", 0.3333, 0.5, 0.351], ["H", 0.5, 0.8333, 0.351], ["H", 0.6667, 0.6667, 0.351], ["H", 0.6667, 0.1667, 0.351], ["H", 0.8333, 0.5, 0.351], ["H", 0.0, 0.8333, 0.351], ["H", 1.0, 0.3333, 0.351], ["Ga", 0.9931, 0.4963, 0.0008], ["Ga", 0.1654, 0.83, 0.0005], ["Ga", 0.0035, 0.9999, 0.9982], ["Ga", 0.1639, 0.3358, 0.0002], ["Ga", 0.3321, 0.6656, 0.9987], ["Ga", 0.3307, 0.1634, 0.9992], ["Ga", 0.498, 0.4986, 0.9993], ["Ga", 0.6607, 0.8321, 0.001], ["Ga", 0.498, 0.0014, 0.9996], ["Ga", 0.6648, 0.3325, 0.0024], ["Ga", 0.8293, 0.6718, 0.9998], ["Ga", 0.8335, 0.1648, 0.9992], ["N", 0.1644, 0.6625, 0.0132], ["N", 0.3321, 0.9986, 0.0145], ["N", 0.164, 0.1682, 0.0131], ["N", 0.3328, 0.5003, 0.0132], ["N", 0.4956, 0.8326, 0.0145], ["N", 0.494, 0.3314, 0.0141], ["N", 0.6611, 0.6662, 0.0145], ["N", 0.8341, 0.9968, 0.0124], ["N", 0.6676, 0.1639, 0.0141], ["N", 0.8301, 0.5052, 0.014], ["N", 0.9982, 0.8332, 0.0139], ["N", 0.9965, 0.3309, 0.0153], ["Ga", 0.1669, 0.6662, 0.0565], ["Ga", 0.3337, 0.0002, 0.0568], ["Ga", 0.1663, 0.1668, 0.0563], ["Ga", 0.3336, 0.5004, 0.0564], ["Ga", 0.4992, 0.8332, 0.0569], ["Ga", 0.4983, 0.333, 0.0568], ["Ga", 0.6658, 0.6663, 0.057], ["Ga", 0.8342, 0.9999, 0.0562], ["Ga", 0.667, 0.1655, 0.0568], ["Ga", 0.8333, 0.5013, 0.0569], ["Ga", 0.9997, 0.8335, 0.0567], ["Ga", 0.9995, 0.3326, 0.0572], ["N", 0.0, 0.5, 0.071], ["N", 0.1667, 0.8333, 0.071], ["N", 0.0, 0.0, 0.071], ["N", 0.1667, 0.3333, 0.071], ["N", 0.3333, 0.6667, 0.071], ["N", 0.3333, 0.1667, 0.071], ["N", 0.5, 0.5, 0.071], ["N", 0.6667, 0.8333, 0.071], ["N", 0.5, 0.0, 0.071], ["N", 0.6667, 0.3333, 0.071], ["N", 0.8333, 0.6667, 0.071], ["N", 0.8333, 0.1667, 0.071], ["Ga", 0.0, 0.5, 0.1139], ["Ga", 0.1667, 0.8333, 0.1139], ["Ga", 0.0, 0.0, 0.1139], ["Ga", 0.1667, 0.3333, 0.1139], ["Ga", 0.3333, 0.6667, 0.1139], ["Ga", 0.3333, 0.1667, 0.1139], ["Ga", 0.5, 0.5, 0.1139], ["Ga", 0.6667, 0.8333, 0.1139], ["Ga", 0.5, 0.0, 0.1139], ["Ga", 0.6667, 0.3333, 0.1139], ["Ga", 0.8333, 0.6667, 0.1139], ["Ga", 0.8333, 0.1667, 0.1139], ["N", 0.1667, 0.6667, 0.1279], ["N", 0.3333, 1.0, 0.1279], ["N", 0.1667, 0.1667, 0.1279], ["N", 0.3333, 0.5, 0.1279], ["N", 0.5, 0.8333, 0.1279], ["N", 0.5, 0.3333, 0.1279], ["N", 0.6667, 0.6667, 0.1279], ["N", 0.8333, 1.0, 0.1279], ["N", 0.6667, 0.1667, 0.1279], ["N", 0.8333, 0.5, 0.1279], ["N", 0.0, 0.8333, 0.1279], ["N", 1.0, 0.3333, 0.1279], ["Ga", 0.1667, 0.6667, 0.1708], ["Ga", 0.3333, 1.0, 0.1708], ["Ga", 0.1667, 0.1667, 0.1708], ["Ga", 0.3333, 0.5, 0.1708], ["Ga", 0.5, 0.8333, 0.1708], ["Ga", 0.5, 0.3333, 0.1708], ["Ga", 0.6667, 0.6667, 0.1708], ["Ga", 0.8333, 1.0, 0.1708], ["Ga", 0.6667, 0.1667, 0.1708], ["Ga", 0.8333, 0.5, 0.1708], ["Ga", 0.0, 0.8333, 0.1708], ["Ga", 1.0, 0.3333, 0.1708], ["N", 0.0, 0.5, 0.1849], ["N", 0.1667, 0.8333, 0.1849], ["N", 0.0, 0.0, 0.1849], ["N", 0.1667, 0.3333, 0.1849], ["N", 0.3333, 0.6667, 0.1849], ["N", 0.3333, 0.1667, 0.1849], ["N", 0.5, 0.5, 0.1849], ["N", 0.6667, 0.8333, 0.1849], ["N", 0.5, 0.0, 0.1849], ["N", 0.6667, 0.3333, 0.1849], ["N", 0.8333, 0.6667, 0.1849], ["N", 0.8333, 0.1667, 0.1849], ["Ga", 0.0, 0.5, 0.2278], ["Ga", 0.1667, 0.8333, 0.2278], ["Ga", 0.0, 0.0, 0.2278], ["Ga", 0.1667, 0.3333, 0.2278], ["Ga", 0.3333, 0.6667, 0.2278], ["Ga", 0.3333, 0.1667, 0.2278], ["Ga", 0.5, 0.5, 0.2278], ["Ga", 0.6667, 0.8333, 0.2278], ["Ga", 0.5, 0.0, 0.2278], ["Ga", 0.6667, 0.3333, 0.2278], ["Ga", 0.8333, 0.6667, 0.2278], ["Ga", 0.8333, 0.1667, 0.2278], ["N", 0.1667, 0.6667, 0.2418], ["N", 0.3333, 1.0, 0.2418], ["N", 0.1667, 0.1667, 0.2418], ["N", 0.3333, 0.5, 0.2418], ["N", 0.5, 0.8333, 0.2418], ["N", 0.5, 0.3333, 0.2418], ["N", 0.6667, 0.6667, 0.2418], ["N", 0.8333, 1.0, 0.2418], ["N", 0.6667, 0.1667, 0.2418], ["N", 0.8333, 0.5, 0.2418], ["N", 0.0, 0.8333, 0.2418], ["N", 1.0, 0.3333, 0.2418], ["H", 0.3333, 1.0, 0.2642], ["H", 0.1667, 0.1667, 0.2642], ["H", 0.3333, 0.5, 0.2642], ["H", 0.5, 0.8333, 0.2642], ["H", 0.6667, 0.6667, 0.2642], ["H", 0.6667, 0.1667, 0.2642], ["H", 0.8333, 0.5, 0.2642], ["H", 0.0, 0.8333, 0.2642], ["H", 1.0, 0.3333, 0.2642], ["O", 0.6751, 0.793, 0.6566], ["O", 0.6535, 0.3298, 0.8138], ["O", 0.805, 0.3823, 0.7646], ["Si", 0.6708, 0.6444, 0.6638], ["O", 0.5281, 0.4197, 0.8773], ["O", 0.1813, 0.5921, 0.8775], ["Sm", 0.6946, 0.2049, 0.6817], ["Si", 0.991, 0.3332, 0.9491], ["O", 0.8105, 0.121, 0.6579], ["Sm", 0.7908, 0.9556, 0.6904], ["Sm", 0.9392, 0.63, 0.6816], ["O", 0.0203, 0.9804, 0.9557], ["Si", 0.1692, 0.9753, 0.9467], ["Si", 0.9494, 0.1189, 0.772], ["O", 0.5012, 0.8539, 0.9118], ["O", 0.8494, 0.3977, 0.7053], ["O", 0.0918, 0.0439, 0.8551], ["Si", 0.6577, 0.5933, 0.9405], ["Sm", 0.1286, 0.2362, 0.8242], ["Sm", 0.6231, 0.7653, 0.8069], ["O", 0.5106, 0.021, 0.656], ["O", 0.35, 0.2977, 0.8377], ["O", 0.5728, 0.1187, 0.7592], ["Si", 0.2715, 0.587, 0.8498], ["O", 0.8354, 0.5986, 0.7935], ["Si", 0.2575, 0.7947, 0.8142], ["O", 0.4904, 0.9738, 0.9595], ["O", 0.4146, 0.3981, 0.7255], ["O", 0.6849, 0.5766, 0.6943], ["O", 0.9068, 0.5624, 0.8749], ["O", 0.1688, 0.3021, 0.662], ["Sm", 0.8945, 0.358, 0.8785], ["O", 0.4779, 0.6286, 0.7692], ["Si", 0.4916, 0.7288, 0.7416], ["O", 0.9213, 0.6196, 0.7342], ["O", 0.9094, 0.8515, 0.7083], ["O", 0.8772, 0.1729, 0.9589], ["O", 0.8133, 0.667, 0.6482], ["O", 0.3052, 0.1699, 0.6559], ["O", 0.1539, 0.092, 0.7028], ["O", 0.9697, 0.0716, 0.7386], ["O", 0.1964, 0.9662, 0.9118], ["O", 0.8497, 0.8072, 0.8412], ["O", 0.735, 0.2757, 0.9128], ["Sm", 0.5367, 0.062, 0.8982], ["Sm", 0.8241, 0.9001, 0.9297], ["Si", 0.726, 0.4368, 0.7875], ["O", 0.6189, 0.7621, 0.7192], ["O", 0.3442, 0.9555, 0.7257], ["O", 0.3393, 0.9469, 0.7999], ["Sm", 0.1009, 0.7539, 0.8817], ["O", 0.1949, 0.4711, 0.8244], ["Si", 0.6384, 0.3226, 0.9302], ["O", 0.5801, 0.5753, 0.8319], ["O", 0.6986, 0.489, 0.923], ["O", 0.1501, 0.3684, 0.9603], ["O", 0.0234, 0.3649, 0.9144], ["O", 0.1284, 0.7835, 0.8342], ["O", 0.5122, 0.5127, 0.9582], ["O", 0.0094, 0.5014, 0.6563], ["Si", 0.7947, 0.0715, 0.8532], ["Sm", 0.3179, 0.8761, 0.6777], ["O", 0.3854, 0.1844, 0.7597], ["O", 0.5194, 0.5218, 0.6518], ["Sm", 0.1776, 0.5264, 0.6885], ["O", 0.3524, 0.7426, 0.8336], ["O", 0.6452, 0.3396, 0.6551], ["O", 0.0857, 0.9078, 0.7521], ["O", 0.9608, 0.4515, 0.9621], ["Si", 0.4543, 0.4552, 0.8513], ["O", 0.7067, 0.9586, 0.8292], ["Sm", 0.7318, 0.658, 0.7416], ["O", 0.3354, 0.6615, 0.7281], ["Sm", 0.9662, 0.8259, 0.8005], ["O", 0.3143, 0.3535, 0.7811], ["O", 0.6354, 0.3036, 0.9643], ["O", 0.1509, 0.8325, 0.9607], ["Sm", 0.4465, 0.1547, 0.8195], ["O", 0.4862, 0.2159, 0.9169], ["O", 0.3637, 0.6864, 0.9576], ["Si", 0.6546, 0.0355, 0.7517], ["O", 0.6437, 0.8512, 0.9597], ["O", 0.3221, 0.6827, 0.658], ["O", 0.5973, 0.4405, 0.7667], ["O", 0.8432, 0.9908, 0.8795], ["O", 0.9341, 0.8253, 0.8931], ["Sm", 0.7368, 0.6066, 0.8742], ["O", 0.5401, 0.8746, 0.76], ["Si", 0.0378, 0.9772, 0.7268], ["Sm", 0.4852, 0.3514, 0.6847], ["O", 0.1967, 0.6818, 0.7872], ["O", 0.9411, 0.2151, 0.8462], ["O", 0.0665, 0.4897, 0.7398], ["O", 0.7828, 0.8011, 0.7769], ["O", 0.6632, 0.6913, 0.9131], ["Si", 0.4495, 0.1108, 0.7384], ["O", 0.521, 0.204, 0.7093], ["O", 0.1447, 0.6968, 0.6999], ["O", 0.7078, 0.1354, 0.8679], ["O", 0.6949, 0.0547, 0.7169], ["O", 0.0087, 0.0257, 0.6547], ["Sm", 0.3127, 0.1804, 0.8882], ["O", 0.232, 0.3104, 0.8968], ["O", 0.4099, 0.0724, 0.8622], ["O", 0.2893, 0.1199, 0.9606], ["O", 0.1331, 0.8284, 0.6537], ["O", 0.788, 0.082, 0.7722], ["O", 0.0452, 0.2808, 0.78], ["Si", 0.423, 0.3511, 0.7585], ["Sm", 0.1711, 0.7585, 0.745], ["Si", 0.4944, 0.8381, 0.9468], ["O", 0.0002, 0.0465, 0.7964], ["Si", 0.9402, 0.9258, 0.8661], ["O", 0.7938, 0.7008, 0.9602], ["Sm", 0.2213, 0.4929, 0.774], ["Si", 0.154, 0.1454, 0.6691], ["O", 0.3817, 0.5466, 0.8648], ["Sm", 0.2635, 0.4848, 0.9164], ["Si", 0.9075, 0.4628, 0.7374]]}, "structure_after_r2scan": {"lattice_angstrom": [[9.567, 5.524, 0.0], [-9.567, 5.524, 0.0], [0.0, 0.0, 45.608]], "sites_fractional": [["Ga", 0.9994, 0.5019, 0.6157], ["Ga", 0.166, 0.8348, 0.6156], ["Ga", 0.9986, 0.9989, 0.6141], ["Ga", 0.1658, 0.3307, 0.617], ["Ga", 0.3286, 0.6652, 0.6176], ["Ga", 0.3327, 0.1664, 0.6143], ["Ga", 0.4971, 0.5004, 0.6114], ["Ga", 0.6646, 0.8313, 0.6148], ["Ga", 0.5073, 0.0084, 0.6163], ["Ga", 0.6646, 0.3392, 0.6157], ["Ga", 0.8333, 0.6687, 0.6082], ["Ga", 0.8348, 0.1636, 0.6178], ["N", 0.1661, 0.6677, 0.6011], ["N", 0.3364, 0.0022, 0.6016], ["N", 0.1658, 0.1675, 0.6009], ["N", 0.3276, 0.4985, 0.6019], ["N", 0.4984, 0.8336, 0.6028], ["N", 0.4966, 0.3328, 0.6002], ["N", 0.6624, 0.6678, 0.5983], ["N", 0.8309, 0.9973, 0.6015], ["N", 0.6734, 0.1741, 0.6019], ["N", 0.8328, 0.4993, 0.6], ["N", 0.003, 0.8376, 0.5996], ["N", 0.0009, 0.3319, 0.603], ["Ga", 0.1667, 0.6669, 0.5588], ["Ga", 0.334, 0.0001, 0.5587], ["Ga", 0.1669, 0.1676, 0.5582], ["Ga", 0.331, 0.4998, 0.5586], ["Ga", 0.4991, 0.8331, 0.5592], ["Ga", 0.4999, 0.3326, 0.5578], ["Ga", 0.6656, 0.6675, 0.5565], ["Ga", 0.8328, 1.0, 0.5585], ["Ga", 0.6681, 0.1678, 0.5591], ["Ga", 0.8334, 0.4981, 0.5577], ["Ga", 0.0023, 0.8354, 0.5573], ["Ga", 0.0, 0.3328, 0.5594], ["N", 0.0, 0.5, 0.5442], ["N", 0.1667, 0.8333, 0.5442], ["N", 0.0, 0.0, 0.5442], ["N", 0.1667, 0.3333, 0.5442], ["N", 0.3333, 0.6667, 0.5442], ["N", 0.3333, 0.1667, 0.5442], ["N", 0.5, 0.5, 0.5442], ["N", 0.6667, 0.8333, 0.5442], ["N", 0.5, 0.0, 0.5442], ["N", 0.6667, 0.3333, 0.5442], ["N", 0.8333, 0.6667, 0.5442], ["N", 0.8333, 0.1667, 0.5442], ["Ga", 0.0, 0.5, 0.5013], ["Ga", 0.1667, 0.8333, 0.5013], ["Ga", 0.0, 0.0, 0.5013], ["Ga", 0.1667, 0.3333, 0.5013], ["Ga", 0.3333, 0.6667, 0.5013], ["Ga", 0.3333, 0.1667, 0.5013], ["Ga", 0.5, 0.5, 0.5013], ["Ga", 0.6667, 0.8333, 0.5013], ["Ga", 0.5, 0.0, 0.5013], ["Ga", 0.6667, 0.3333, 0.5013], ["Ga", 0.8333, 0.6667, 0.5013], ["Ga", 0.8333, 0.1667, 0.5013], ["N", 0.1667, 0.6667, 0.4873], ["N", 0.3333, 1.0, 0.4873], ["N", 0.1667, 0.1667, 0.4873], ["N", 0.3333, 0.5, 0.4873], ["N", 0.5, 0.8333, 0.4873], ["N", 0.5, 0.3333, 0.4873], ["N", 0.6667, 0.6667, 0.4873], ["N", 0.8333, 1.0, 0.4873], ["N", 0.6667, 0.1667, 0.4873], ["N", 0.8333, 0.5, 0.4873], ["N", 0.0, 0.8333, 0.4873], ["N", 1.0, 0.3333, 0.4873], ["Ga", 0.1667, 0.6667, 0.4444], ["Ga", 0.3333, 1.0, 0.4444], ["Ga", 0.1667, 0.1667, 0.4444], ["Ga", 0.3333, 0.5, 0.4444], ["Ga", 0.5, 0.8333, 0.4444], ["Ga", 0.5, 0.3333, 0.4444], ["Ga", 0.6667, 0.6667, 0.4444], ["Ga", 0.8333, 1.0, 0.4444], ["Ga", 0.6667, 0.1667, 0.4444], ["Ga", 0.8333, 0.5, 0.4444], ["Ga", 0.0, 0.8333, 0.4444], ["Ga", 1.0, 0.3333, 0.4444], ["N", 0.0, 0.5, 0.4303], ["N", 0.1667, 0.8333, 0.4303], ["N", 0.0, 0.0, 0.4303], ["N", 0.1667, 0.3333, 0.4303], ["N", 0.3333, 0.6667, 0.4303], ["N", 0.3333, 0.1667, 0.4303], ["N", 0.5, 0.5, 0.4303], ["N", 0.6667, 0.8333, 0.4303], ["N", 0.5, 0.0, 0.4303], ["N", 0.6667, 0.3333, 0.4303], ["N", 0.8333, 0.6667, 0.4303], ["N", 0.8333, 0.1667, 0.4303], ["Ga", 0.0, 0.5, 0.3874], ["Ga", 0.1667, 0.8333, 0.3874], ["Ga", 0.0, 0.0, 0.3874], ["Ga", 0.1667, 0.3333, 0.3874], ["Ga", 0.3333, 0.6667, 0.3874], ["Ga", 0.3333, 0.1667, 0.3874], ["Ga", 0.5, 0.5, 0.3874], ["Ga", 0.6667, 0.8333, 0.3874], ["Ga", 0.5, 0.0, 0.3874], ["Ga", 0.6667, 0.3333, 0.3874], ["Ga", 0.8333, 0.6667, 0.3874], ["Ga", 0.8333, 0.1667, 0.3874], ["N", 0.1667, 0.6667, 0.3734], ["N", 0.3333, 1.0, 0.3734], ["N", 0.1667, 0.1667, 0.3734], ["N", 0.3333, 0.5, 0.3734], ["N", 0.5, 0.8333, 0.3734], ["N", 0.5, 0.3333, 0.3734], ["N", 0.6667, 0.6667, 0.3734], ["N", 0.8333, 1.0, 0.3734], ["N", 0.6667, 0.1667, 0.3734], ["N", 0.8333, 0.5, 0.3734], ["N", 0.0, 0.8333, 0.3734], ["N", 1.0, 0.3333, 0.3734], ["H", 0.3333, 1.0, 0.351], ["H", 0.1667, 0.1667, 0.351], ["H", 0.3333, 0.5, 0.351], ["H", 0.5, 0.8333, 0.351], ["H", 0.6667, 0.6667, 0.351], ["H", 0.6667, 0.1667, 0.351], ["H", 0.8333, 0.5, 0.351], ["H", 0.0, 0.8333, 0.351], ["H", 1.0, 0.3333, 0.351], ["Ga", 0.9971, 0.4962, 0.9999], ["Ga", 0.1681, 0.8312, 0.0009], ["Ga", 0.0055, 0.0001, 0.9995], ["Ga", 0.1675, 0.3345, 1.0], ["Ga", 0.3349, 0.6658, 0.999], ["Ga", 0.3336, 0.165, 0.0002], ["Ga", 0.502, 0.5003, 0.9996], ["Ga", 0.6648, 0.8322, 0.0031], ["Ga", 0.5003, 0.0004, 0.9998], ["Ga", 0.668, 0.3316, 0.0021], ["Ga", 0.833, 0.6719, 0.001], ["Ga", 0.8365, 0.1657, 0.9989], ["N", 0.167, 0.6631, 0.0131], ["N", 0.3356, 0.9997, 0.0146], ["N", 0.1671, 0.1684, 0.0139], ["N", 0.3353, 0.5, 0.0132], ["N", 0.4973, 0.8324, 0.0151], ["N", 0.4992, 0.3326, 0.0138], ["N", 0.664, 0.6655, 0.0155], ["N", 0.8376, 0.9993, 0.0132], ["N", 0.6698, 0.1629, 0.0142], ["N", 0.8343, 0.5041, 0.0138], ["N", 0.0016, 0.8339, 0.0147], ["N", 0.9999, 0.3311, 0.0148], ["Ga", 0.167, 0.6661, 0.0564], ["Ga", 0.3341, 0.0002, 0.0569], ["Ga", 0.1665, 0.1671, 0.0567], ["Ga", 0.3337, 0.5002, 0.0564], ["Ga", 0.4988, 0.8333, 0.0572], ["Ga", 0.4993, 0.3332, 0.0568], ["Ga", 0.666, 0.666, 0.0576], ["Ga", 0.8349, 0.0009, 0.0566], ["Ga", 0.6672, 0.1652, 0.0568], ["Ga", 0.8341, 0.5011, 0.0568], ["Ga", 0.0002, 0.8337, 0.0571], ["Ga", 0.9998, 0.3327, 0.0569], ["N", 0.0, 0.5, 0.071], ["N", 0.1667, 0.8333, 0.071], ["N", 0.0, 0.0, 0.071], ["N", 0.1667, 0.3333, 0.071], ["N", 0.3333, 0.6667, 0.071], ["N", 0.3333, 0.1667, 0.071], ["N", 0.5, 0.5, 0.071], ["N", 0.6667, 0.8333, 0.071], ["N", 0.5, 0.0, 0.071], ["N", 0.6667, 0.3333, 0.071], ["N", 0.8333, 0.6667, 0.071], ["N", 0.8333, 0.1667, 0.071], ["Ga", 0.0, 0.5, 0.1139], ["Ga", 0.1667, 0.8333, 0.1139], ["Ga", 0.0, 0.0, 0.1139], ["Ga", 0.1667, 0.3333, 0.1139], ["Ga", 0.3333, 0.6667, 0.1139], ["Ga", 0.3333, 0.1667, 0.1139], ["Ga", 0.5, 0.5, 0.1139], ["Ga", 0.6667, 0.8333, 0.1139], ["Ga", 0.5, 0.0, 0.1139], ["Ga", 0.6667, 0.3333, 0.1139], ["Ga", 0.8333, 0.6667, 0.1139], ["Ga", 0.8333, 0.1667, 0.1139], ["N", 0.1667, 0.6667, 0.1279], ["N", 0.3333, 1.0, 0.1279], ["N", 0.1667, 0.1667, 0.1279], ["N", 0.3333, 0.5, 0.1279], ["N", 0.5, 0.8333, 0.1279], ["N", 0.5, 0.3333, 0.1279], ["N", 0.6667, 0.6667, 0.1279], ["N", 0.8333, 1.0, 0.1279], ["N", 0.6667, 0.1667, 0.1279], ["N", 0.8333, 0.5, 0.1279], ["N", 0.0, 0.8333, 0.1279], ["N", 1.0, 0.3333, 0.1279], ["Ga", 0.1667, 0.6667, 0.1708], ["Ga", 0.3333, 1.0, 0.1708], ["Ga", 0.1667, 0.1667, 0.1708], ["Ga", 0.3333, 0.5, 0.1708], ["Ga", 0.5, 0.8333, 0.1708], ["Ga", 0.5, 0.3333, 0.1708], ["Ga", 0.6667, 0.6667, 0.1708], ["Ga", 0.8333, 1.0, 0.1708], ["Ga", 0.6667, 0.1667, 0.1708], ["Ga", 0.8333, 0.5, 0.1708], ["Ga", 0.0, 0.8333, 0.1708], ["Ga", 1.0, 0.3333, 0.1708], ["N", 0.0, 0.5, 0.1849], ["N", 0.1667, 0.8333, 0.1849], ["N", 0.0, 0.0, 0.1849], ["N", 0.1667, 0.3333, 0.1849], ["N", 0.3333, 0.6667, 0.1849], ["N", 0.3333, 0.1667, 0.1849], ["N", 0.5, 0.5, 0.1849], ["N", 0.6667, 0.8333, 0.1849], ["N", 0.5, 0.0, 0.1849], ["N", 0.6667, 0.3333, 0.1849], ["N", 0.8333, 0.6667, 0.1849], ["N", 0.8333, 0.1667, 0.1849], ["Ga", 0.0, 0.5, 0.2278], ["Ga", 0.1667, 0.8333, 0.2278], ["Ga", 0.0, 0.0, 0.2278], ["Ga", 0.1667, 0.3333, 0.2278], ["Ga", 0.3333, 0.6667, 0.2278], ["Ga", 0.3333, 0.1667, 0.2278], ["Ga", 0.5, 0.5, 0.2278], ["Ga", 0.6667, 0.8333, 0.2278], ["Ga", 0.5, 0.0, 0.2278], ["Ga", 0.6667, 0.3333, 0.2278], ["Ga", 0.8333, 0.6667, 0.2278], ["Ga", 0.8333, 0.1667, 0.2278], ["N", 0.1667, 0.6667, 0.2418], ["N", 0.3333, 1.0, 0.2418], ["N", 0.1667, 0.1667, 0.2418], ["N", 0.3333, 0.5, 0.2418], ["N", 0.5, 0.8333, 0.2418], ["N", 0.5, 0.3333, 0.2418], ["N", 0.6667, 0.6667, 0.2418], ["N", 0.8333, 1.0, 0.2418], ["N", 0.6667, 0.1667, 0.2418], ["N", 0.8333, 0.5, 0.2418], ["N", 0.0, 0.8333, 0.2418], ["N", 1.0, 0.3333, 0.2418], ["H", 0.3333, 1.0, 0.2642], ["H", 0.1667, 0.1667, 0.2642], ["H", 0.3333, 0.5, 0.2642], ["H", 0.5, 0.8333, 0.2642], ["H", 0.6667, 0.6667, 0.2642], ["H", 0.6667, 0.1667, 0.2642], ["H", 0.8333, 0.5, 0.2642], ["H", 0.0, 0.8333, 0.2642], ["H", 1.0, 0.3333, 0.2642], ["O", 0.6725, 0.8008, 0.6568], ["O", 0.7212, 0.3471, 0.8213], ["O", 0.8248, 0.3946, 0.7665], ["Si", 0.671, 0.653, 0.6633], ["O", 0.5126, 0.4463, 0.8851], ["O", 0.235, 0.6069, 0.8811], ["Sm", 0.7167, 0.2296, 0.6814], ["Si", 0.0029, 0.3323, 0.9476], ["O", 0.8313, 0.1374, 0.6579], ["Sm", 0.804, 0.9675, 0.6921], ["Sm", 0.9527, 0.6668, 0.6833], ["O", 0.0274, 0.9897, 0.9576], ["Si", 0.1747, 0.9866, 0.9483], ["Si", 0.9682, 0.1341, 0.7726], ["O", 0.5337, 0.8552, 0.9138], ["O", 0.8878, 0.4132, 0.7074], ["O", 0.1016, 0.0453, 0.8553], ["Si", 0.6696, 0.6016, 0.942], ["Sm", 0.1602, 0.2521, 0.8273], ["Sm", 0.6363, 0.7514, 0.8121], ["O", 0.5274, 0.0294, 0.6559], ["O", 0.4043, 0.2889, 0.8392], ["O", 0.5892, 0.1372, 0.7634], ["Si", 0.2879, 0.5934, 0.8486], ["O", 0.8666, 0.6107, 0.7974], ["Si", 0.2679, 0.8062, 0.8159], ["O", 0.4963, 0.9711, 0.9594], ["O", 0.4672, 0.4341, 0.7339], ["O", 0.6904, 0.5929, 0.6942], ["O", 0.9454, 0.585, 0.8785], ["O", 0.169, 0.3052, 0.6609], ["Sm", 0.9209, 0.3724, 0.8735], ["O", 0.4985, 0.6481, 0.77], ["Si", 0.5134, 0.7564, 0.7439], ["O", 0.9275, 0.6299, 0.7362], ["O", 0.9388, 0.8672, 0.7067], ["O", 0.8807, 0.1739, 0.9581], ["O", 0.8144, 0.6799, 0.6475], ["O", 0.3109, 0.1786, 0.6553], ["O", 0.1678, 0.12, 0.7032], ["O", 0.9728, 0.0739, 0.7391], ["O", 0.2, 0.9821, 0.9136], ["O", 0.8535, 0.818, 0.8418], ["O", 0.7592, 0.2935, 0.9106], ["Sm", 0.5589, 0.0654, 0.9023], ["Sm", 0.8295, 0.9202, 0.9295], ["Si", 0.7608, 0.4481, 0.7934], ["O", 0.6348, 0.7808, 0.7207], ["O", 0.3742, 0.9788, 0.7259], ["O", 0.3566, 0.9566, 0.801], ["Sm", 0.1419, 0.7824, 0.8849], ["O", 0.1706, 0.4767, 0.8277], ["Si", 0.6637, 0.3352, 0.9302], ["O", 0.6304, 0.5558, 0.8352], ["O", 0.7169, 0.5004, 0.925], ["O", 0.1575, 0.3544, 0.9593], ["O", 0.0379, 0.3577, 0.913], ["O", 0.1462, 0.8012, 0.8367], ["O", 0.5213, 0.5136, 0.9587], ["O", 0.9876, 0.499, 0.6555], ["Si", 0.7946, 0.076, 0.85], ["Sm", 0.3482, 0.8596, 0.68], ["O", 0.3931, 0.1941, 0.7602], ["O", 0.5209, 0.5281, 0.6517], ["Sm", 0.1373, 0.4985, 0.6888], ["O", 0.3619, 0.7509, 0.8338], ["O", 0.6416, 0.3497, 0.6553], ["O", 0.1109, 0.9349, 0.7521], ["O", 0.985, 0.4581, 0.9608], ["Si", 0.4827, 0.4527, 0.8507], ["O", 0.6932, 0.96, 0.8279], ["Sm", 0.7163, 0.641, 0.7447], ["O", 0.3601, 0.702, 0.7302], ["Sm", 0.9928, 0.8436, 0.801], ["O", 0.3449, 0.3753, 0.7885], ["O", 0.6682, 0.3055, 0.9639], ["O", 0.1615, 0.8441, 0.9613], ["Sm", 0.5184, 0.143, 0.8262], ["O", 0.5084, 0.2311, 0.9177], ["O", 0.3698, 0.6859, 0.9582], ["Si", 0.6767, 0.06, 0.7542], ["O", 0.6499, 0.8494, 0.9628], ["O", 0.3109, 0.656, 0.6578], ["O", 0.6143, 0.4352, 0.7774], ["O", 0.8467, 0.0033, 0.8776], ["O", 0.9425, 0.8434, 0.8942], ["Sm", 0.762, 0.6175, 0.8773], ["O", 0.5677, 0.8993, 0.7629], ["Si", 0.0555, 0.9943, 0.7267], ["Sm", 0.4828, 0.3595, 0.6877], ["O", 0.1951, 0.6919, 0.7899], ["O", 0.9417, 0.2112, 0.8418], ["O", 0.0876, 0.512, 0.7429], ["O", 0.7943, 0.802, 0.7785], ["O", 0.6738, 0.6999, 0.9154], ["Si", 0.4716, 0.1311, 0.7404], ["O", 0.5525, 0.2339, 0.713], ["O", 0.1501, 0.6979, 0.7013], ["O", 0.7055, 0.1439, 0.8635], ["O", 0.7113, 0.0771, 0.7192], ["O", 0.0174, 0.0267, 0.6547], ["Sm", 0.3276, 0.188, 0.8876], ["O", 0.2298, 0.3236, 0.8801], ["O", 0.4069, 0.0436, 0.8678], ["O", 0.2988, 0.1324, 0.9612], ["O", 0.1591, 0.8381, 0.6552], ["O", 0.8129, 0.1138, 0.7741], ["O", 0.0789, 0.2948, 0.7773], ["Si", 0.4473, 0.3607, 0.7659], ["Sm", 0.1952, 0.7805, 0.7465], ["Si", 0.5049, 0.8346, 0.9483], ["O", 0.0118, 0.0595, 0.7976], ["Si", 0.9468, 0.9367, 0.866], ["O", 0.803, 0.7051, 0.9624], ["Sm", 0.2427, 0.5144, 0.7766], ["Si", 0.1604, 0.1525, 0.6681], ["O", 0.4155, 0.5582, 0.8469], ["Sm", 0.285, 0.4751, 0.9144], ["Si", 0.9277, 0.481, 0.74]]}, "definitions": "The barrier for holes is the channel's valence edge less the insulator's, and that for electrons is the insulator's conduction edge less the channel's. By our own rule, the glass's valence edge passes over one filled level for every 20 anions, which in oxides usually puts it 0.2 to 0.7 eV under the highest, and with nitrogen can put it further. Its conduction edge passes over up to as many empty levels that are spread over fewer than ten atoms.", "run_times": ["r²SCAN and HSE06 on the channel's crystal in our DFT code (4 atoms): 11 s on 16 vCPUs (Intel Xeon).", "melt, quench and vibrations of the glass with PET-MAD, 6 runs (110 atoms): 1,749 to 2,078 s each on 4 vCPUs (AMD EPYC).", "r²SCAN relaxation of the glass in our DFT code, 6 runs (110 atoms): 252 to 716 s each on 16 vCPUs (Intel Xeon).", "levels of the glass in our DFT code, once with HSE06 and twice with dielectric-dependent PBE0, 6 runs (110 atoms): 326 to 575 s each on 16 vCPUs (Intel Xeon).", "melt and quench of the insulator on the channel with PET-MAD, 10 runs (287 atoms): 1,503 to 2,145 s each on 16 vCPUs (AMD EPYC).", "r²SCAN relaxation of the stack in our DFT code, 10 runs (377 atoms): 416 to 1,631 s each on 16 vCPUs (Intel Xeon)."]}